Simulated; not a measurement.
{"formula": "ZrInSn2", "space_group": "P4/mmm", "property": "relaxed structure and formation energy", "method": {"name": "r²SCAN", "program": "dft", "known_error": "On alloys and other crystals with few anions or none in our tests, it missed measured formation enthalpies by 0.05 eV per atom and volumes by 1.5% on average. Its competing phases and elements may have used any of our builds. Put on one zero, their energies agreed within 0.13 meV per atom in nine of ten, but about one magnetic run in fifty ended in another state."}, "notes": ["A learned potential took the relaxation's first steps, and DFT finished it. No distortion of lower symmetry was looked for, except any that an order of spins or orbitals brings, so the crystal may be unstable against one.", "The values with spin–orbit coupling rest on a further run, with no atom moved. All the others leave it out.", "The hull is built from a list of measured and predicted phases of these elements, in the same method. Most of those were relaxed by a learned potential and then loosely by DFT, which in a few left the potential's cell as it was.", "In our tests the cohesive energies of 22 transition metals missed by 0.4 eV per atom on average, and a compound carries its elements' errors in proportion.", "The states at the Fermi level are averaged over about 0.1 eV.", "Our list of phases has no other structure of this formula, so none was compared.", "r²SCAN puts grey tin, the reference for Sn, about 0.1 eV per atom too far below white tin, the metal (against the real difference in Mehl et al., arXiv:2010.07168). So a metal's formation energy can be about 0.1 eV too high for each Sn atom, as our fit to measured intermetallics also finds, with a wide scatter. That changes its energy above the hull only where elemental Sn is a competing phase."], "structure": {"cell": {"a": 3.916, "c": 6.188}, "sites": [["Zr", "1a", 0, 0, 0], ["In", "1b", 0, 0, 0.5], ["Sn", "2h", 0.5, 0.5, 0.2398]], "relaxed_in": "r²SCAN", "before_relaxation": {"source": "a calculated one from the Alexandria database", "space_group": "P4/mmm", "cell": {"a": 3.922, "c": 6.247}, "sites": [["Zr", "1a", 0, 0, 0], ["In", "1b", 0, 0, 0.5], ["Sn", "2h", 0.5, 0.5, 0.2391]]}}, "values": {"formation_energy_eV_per_atom": -0.233, "energy_above_hull_meV_per_atom": 103, "cohesive_energy_eV_per_atom": 3.89, "band_gap_eV": 0.0, "states_at_fermi_level_per_eV_per_atom": 0.52, "unenhanced_sommerfeld_coefficient_mJ_per_K2_per_mol_of_atoms": 1.24, "density_g_per_cm3": 7.76, "volume_Å3_per_atom": 23.72, "magnetic_order": "none", "formation_energy_with_spin_orbit_eV_per_atom": -0.234, "band_gap_with_spin_orbit_eV": 0.0, "states_at_fermi_level_with_spin_orbit_per_eV_per_atom": 0.52, "dimensions_of_bonding": 3, "is_polar": false, "nearest_neighbours_Å": {"Sn–Sn": 2.97, "Zr–In": 3.09}, "neighbours": {"Zr": "2 In at 3.09 Å and 8 Sn at 3.14 Å", "In": "2 Zr at 3.09 Å and 8 Sn at 3.20 Å", "Sn": "2 Sn at 2.97 and 3.22 Å, 4 Zr at 3.14 Å and 4 In at 3.20 Å"}, "shortest_distances_of_other_pairs_Å": {"Zr–Zr": 3.92, "In–In": 3.92}, "lowest_mixture_of_other_formulas": [{"formula": "ZrSn2", "space_group": "Fddd", "share_of_atoms": 0.625, "formation_energy_eV_per_atom": -0.434, "structure_is_from": "the Materials Project"}, {"formula": "ZrIn6", "space_group": "P6_3/mmc", "share_of_atoms": 0.292, "formation_energy_eV_per_atom": -0.219, "structure_is_from": "our own calculations"}, {"formula": "Sn", "share_of_atoms": 0.083}], "energy_above_that_mixture_meV_per_atom": 103}, "notes_on_the_results": {"notes": ["The formation energy is relative to ω-Zr (lower in r²SCAN than its usual form), tetragonal In and grey Sn.", "No lower state came from starting with parallel or opposed spins."]}, "run_times": {"relaxation_and_ground_state": ["The learned potential PET-MAD, first guess at the structure, which DFT may not use (4 atoms): 24 s on 4 vCPUs (AMD EPYC).", "r²SCAN single point, 12 runs: from 4 s (4 atoms, 384 k-points, light settings) to 26 s (8 atoms, 250 k-points, spin-polarised, light settings) on 4 vCPUs (Intel Xeon), summing to 2.1 min.", "r²SCAN relaxation (4 atoms, 384 k-points, 5 steps): 10 s on 4 vCPUs (Intel Xeon).", "r²SCAN relaxation (4 atoms, 2,268 k-points, 4 steps): 6 s on 16 vCPUs (AMD EPYC).", "r²SCAN single point with band energies (4 atoms, 490 k-points, bands at 233 k-points): 7 s on 4 vCPUs (AMD EPYC).", "r²SCAN single point with density of states (4 atoms, 1,728 k-points): 9 s on 4 vCPUs (AMD EPYC).", "r²SCAN+SOC single point with density of states (4 atoms, 1,728 k-points): 18 s on 16 vCPUs (Intel Xeon).", "Together these used 18 vCPU-minutes."]}}